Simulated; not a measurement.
{"material": "Fm-3m NdSe(100) on Pm-3m SrTl(110)", "family": "joints between two conductors", "design": {"substrate": "SrTl", "film": "NdSe", "fit": 1}, "method": "One abrupt interface between two stoichiometric slabs in vacuum, at 0 K, with the film strained to the substrate. Indices are on the axes of each space group's standard setting. Each crystal was relaxed beforehand in r²SCAN+rVV10 in VASP. The learned potential PET-MAD ranked its faces and endings, and with D3 chose the arrangement, and but for magnetic metals and some other magnets set the film's thinning and inner displacements and each slab's far face, which DFT holds as they are. r²SCAN+rVV10 in our DFT code (PAW, 480 eV, dipole correction) relaxed up to 6 Å on each side of the interface, and the same atoms of each slab alone, for up to three pairs of endings. The values are those of the pair with the highest work of separation less the cost of its two cuts, which is the potential's less what the bare slabs gain in DFT.", "check_against_measurements": {"summary": "The works were compared with published values for 30 pairs. The 6 pairs of solid elements, whose values rest on estimated surface energies, were 0.27 J/m² off (root mean square), but the 24 of a metal on a carbide, nitride or boride, mostly measured as liquid drops and then raised by 28% (the median by which the solid metals' calculated surface energies exceed their liquids' measured surface tensions), were 1.3 J/m² too high on average, and their differences hardly beat predicting none (1.15 against 1.26 J/m²). The work functions of 41 faces, nearly all of elements, were 0.31 eV off, and 0.11 eV too low on average. Works between other compounds, and the distance, are unchecked. About a fifth of the library was added after this comparison: most of its magnets, ordered alloys and semimetals, every crystal of over 24 atoms, and those with Pr, Nd or a noble gas.", "properties": {"work of separation": {"bar": "missed, with an error in a change of 1.18 J/m², against a bar of 0.45 and 1.44 for predicting no change", "least_change_taken_as_resolved": "1.45 J/m²"}, "contact potential": {"bar": "missed, with an error in a change of 0.41 eV, against a bar of 0.30 and 0.82 for predicting no change", "least_change_taken_as_resolved": "0.45 eV"}}}, "warnings": ["The 4f electrons of Nd are held in the core, as for a trivalent atom, by pslibrary's PAW files with an added f projector that was set by agreement with VASP.", "Nothing tests how far the two crystals would react in time, or whether this interface could be grown. Other faces, endings or oxygen contents can give very different values."], "substrate": {"formula": "SrTl", "space_group": "Pm-3m", "lattice_lengths_A": [4.033, 4.033, 4.033], "face": "(110)", "cells_in_the_ending": 1, "outer_planes_before_relaxing": "SrTl, SrTl at 2.9 Å", "on_the_relaxed_bare_face": "each element's outermost atom lies at a depth of 0.0 Å for Sr and 0.2 Å for Tl", "bare_work_function_eV": 3.19}, "film": {"formula": "NdSe", "space_group": "Fm-3m", "lattice_lengths_A": [5.956, 5.956, 5.956], "face": "(100)", "cells_in_the_ending": 1, "outer_planes_before_relaxing": "NdSe, NdSe at 3.0 Å", "on_the_relaxed_bare_face": "each element's outermost atom lies at a depth of 0.0 Å for Se and 0.4 Å for Nd", "note": "The lattice lengths are the unstrained crystal's, and the bare levels the strained film's.", "bare_work_function_eV": 2.57}, "fit": "4 cells of NdSe(100) on 3 of SrTl(110), with [001] along [1-10], in 69.0 Å² and 62 atoms; the film is strained by +1.6% and −4.2% in the plane and +0.5% along its normal", "values": {"work_of_separation_J_per_m2": 0.78, "shortest_distance_across_A": 3.05, "contact_potential_eV": -0.61}, "standard_errors": {}, "definitions": {"work_of_separation_J_per_m2": "The energy to part the interface into two relaxed slabs, with the film still strained.", "shortest_distance_across_A": "The shortest distance between an atom of the substrate and one of the film.", "contact_potential_eV": "The film's work function less the substrate's, on the bare faces that join."}, "search": ["the learned potential PET-MAD, with D3's dispersion, relaxed 32 placings, and has a work of separation of 0.77 J/m² for this one", "SrTl ends, before relaxing and in one cell of its face, in SrTl, SrTl at 2.9 Å", "NdSe ends, before relaxing and in one cell of its face, in NdSe, NdSe at 3.0 Å", "the potential has no spin, and was given La in place of Nd"], "other_endings": [], "bonding": "shortest distance across 3.05 Å (Se–Tl, the film's atom first); contacts within 1.17 times their covalent radii and 0.7 Å of both atoms' shortest: Se–Tl 1.4 per nm² at 3.05 Å, Nd–Tl 2.9 per nm² at 3.26 Å, Se–Sr 2.9 per nm² at 3.35–3.36 Å, Nd–Sr 4.3 per nm² at 3.72–3.92 Å", "structure": {"cell_A": [[0.0, 5.704, 0.0], [-12.099, 0.0, 0.0], [0.0, 0.0, 38.4]], "symbols": "Sr Tl Sr Tl Sr Tl Sr Tl Sr Tl Sr Tl Sr Tl Sr Tl Sr Tl Sr Tl Sr Tl Sr Tl Sr Tl Sr Tl Sr Tl Nd Se Nd Se Nd Se Nd Se Nd Se Nd Se Nd Se Nd Se Nd Se Nd Se Nd Se Nd Se Nd Se Nd Se Nd Se Nd Se", "substrate_atoms": 30, "positions_from_the_learned_potential_A": [[-8.07, 0.01, 7.08], [-6.05, 2.87, 7.29], [-8.07, 2.85, 10.08], [-6.05, 0.0, 9.9], [-8.07, 0.0, 12.88], [-6.05, 2.85, 12.88], [-8.06, 2.94, 15.85], [-6.05, 0.11, 15.73], [-8.18, 0.07, 18.68], [-6.05, 2.89, 19.13], [-4.03, 0.01, 7.08], [-2.02, 2.87, 7.29], [-4.04, 2.85, 10.08], [-2.01, 0.0, 9.9], [-4.03, 0.0, 12.88], [-2.02, 2.85, 12.88], [-4.04, 2.94, 15.85], [-2.11, 0.13, 15.64], [-3.91, 0.07, 18.67], [-1.71, 2.73, 18.62], [-0.0, 0.01, 7.08], [-10.08, 2.87, 7.29], [-0.0, 2.85, 10.08], [-10.08, 0.0, 9.9], [0.0, 0.0, 12.88], [-10.08, 2.85, 12.88], [-0.0, 2.89, 15.61], [-9.98, 0.13, 15.64], [-12.09, 5.59, 18.17], [-10.38, 2.74, 18.63], [-3.01, 0.31, 30.96], [-3.01, 3.16, 31.32], [-3.01, 3.15, 28.09], [-3.01, 0.3, 28.04], [-3.0, 0.3, 25.0], [-3.01, 3.15, 24.9], [-3.03, 3.11, 21.65], [-3.04, 0.26, 21.89], [-9.06, 0.31, 30.96], [-9.06, 3.16, 31.32], [-9.06, 3.15, 28.09], [-9.06, 0.3, 28.04], [-9.06, 0.3, 25.01], [-9.06, 3.15, 24.9], [-9.04, 3.12, 21.64], [-9.03, 0.26, 21.9], [-6.04, 3.16, 30.96], [-6.04, 0.31, 31.32], [-6.03, 0.3, 28.09], [-6.03, 3.15, 28.04], [-6.03, 3.15, 25.11], [-6.03, 0.29, 25.0], [-6.03, 0.28, 21.96], [-6.04, 3.13, 22.18], [-12.09, 3.16, 30.96], [-12.08, 0.31, 31.32], [-12.08, 0.3, 28.09], [-12.08, 3.15, 28.04], [-12.08, 3.18, 25.06], [-12.08, 0.33, 24.93], [-12.09, 0.43, 21.87], [-12.09, 3.28, 22.06]], "relaxed_positions_A": [[-8.07, 0.01, 7.08], [-6.05, 2.87, 7.29], [-8.07, 2.85, 10.08], [-6.05, 0.0, 9.9], [-8.07, 0.0, 12.88], [-6.05, 2.85, 12.88], [-8.06, 2.97, 15.85], [-6.05, 0.15, 15.76], [-8.21, 0.11, 18.68], [-6.05, 2.92, 19.15], [-4.03, 0.01, 7.08], [-2.02, 2.87, 7.29], [-4.04, 2.85, 10.08], [-2.01, 0.0, 9.9], [-4.03, 0.0, 12.88], [-2.02, 2.85, 12.88], [-4.04, 2.97, 15.85], [-2.12, 0.13, 15.62], [-3.88, 0.11, 18.68], [-1.72, 2.91, 18.66], [-0.0, 0.01, 7.08], [-10.08, 2.87, 7.29], [-0.0, 2.85, 10.08], [-10.08, 0.0, 9.9], [0.0, 0.0, 12.88], [-10.08, 2.85, 12.88], [0.0, 2.95, 15.64], [-9.98, 0.14, 15.62], [-12.1, 5.76, 18.15], [-10.37, 2.91, 18.67], [-3.01, 0.28, 30.85], [-3.01, 3.13, 31.21], [-3.01, 3.13, 27.98], [-3.01, 0.28, 27.93], [-3.0, 0.26, 24.96], [-3.01, 3.12, 24.85], [-3.02, 3.08, 21.65], [-3.05, 0.23, 21.93], [-9.06, 0.28, 30.85], [-9.06, 3.13, 31.21], [-9.06, 3.13, 27.98], [-9.06, 0.28, 27.93], [-9.07, 0.26, 24.96], [-9.06, 3.12, 24.85], [-9.05, 3.08, 21.65], [-9.02, 0.23, 21.93], [-6.04, 3.13, 30.85], [-6.04, 0.28, 31.21], [-6.04, 0.28, 27.98], [-6.04, 3.13, 27.93], [-6.03, 3.12, 25.06], [-6.03, 0.27, 24.94], [-6.04, 0.26, 21.94], [-6.04, 3.11, 22.19], [-12.09, 3.13, 30.85], [-12.09, 0.28, 31.21], [-12.08, 0.28, 27.98], [-12.09, 3.13, 27.93], [-12.08, 3.13, 25.01], [-12.08, 0.28, 24.89], [-12.09, 0.29, 21.86], [-12.09, 3.14, 22.07]], "largest_force_eV_per_A": 0.03}, "run_times": ["structure search with the learned potential PET-MAD and D3 (62 atoms): 60 s on 16 vCPUs (AMD EPYC).", "r²SCAN+rVV10 relaxation of a slab in our DFT code, 3 runs (30 to 62 atoms): 26 to 168 s each on 16 vCPUs (AMD EPYC, Intel Xeon).", "r²SCAN+rVV10 single point of a slab in our DFT code, 3 runs (30 to 62 atoms): 37 to 289 s each on 16 vCPUs (AMD EPYC, Intel Xeon)."]}